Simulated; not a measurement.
{"formula": "BaAu11Sn", "space_group": "C2/m", "property": "Bader charges", "method": {"name": "r²SCAN, with Bader's analysis of the density", "program": "our DFT code", "known_error": "In our tests on over 100 crystals, our DFT code's and VASP's mean charges of an element differed by 0.01 e in the median, and by about 0.3 e at most, in perchlorates, where our DFT code's match a calculation with all the electrons."}, "notes": ["Sites are numbered by element in the order of the structure's list, and are given only where an element's atoms differ by 0.05 e or more.", "A Bader charge is not an oxidation state: in a salt it's usually smaller, and in an alloy it also counts how the atoms share the space.", "Our own script averages the atoms' charges, and gives any maximum of the density on a bond between two like atoms of a non-metal or metalloid to those atoms.", "Electrons between the atoms, as in an electride, count as an atom's unless the density has a maximum there.", "The values leave out spin–orbit coupling."], "structure": {"cell": {"a": 5.596, "b": 12.971, "c": 7.564, "beta": 106.28}, "sites": [["Ba", "2a", 0, 0, 0], ["Au", "2c", 0, 0, 0.5], ["Au", "4e", 0.25, 0.25, 0], ["Au", "8j", 0.0783, 0.391, 0.2147], ["Au", "8j", 0.1214, 0.1851, 0.3485], ["Sn", "2d", 0, 0.5, 0.5]], "relaxed_in": "r²SCAN", "starting_structure": "a calculated one from the Alexandria database"}, "values": {"mean_charges_e": {"Ba": 1.41, "Au": -0.21, "Sn": 0.86}, "charges_of_unlike_sites_e": {"Au1": -0.31, "Au2": -0.13, "Au3": -0.28, "Au4": -0.15}, "mean_basin_volumes_Å3": {"Ba": 23.9, "Au": 20.2, "Sn": 17.5}}, "ground_state": {"method": "r²SCAN", "program": "our DFT code", "energy_above_hull_meV_per_atom": 33, "magnetic_order": "none"}, "run_times": {"this_property": ["Our DFT code, r²SCAN single point with Bader charges (13 atoms, 360 k-points): 17 s on 16 vCPUs (AMD EPYC)."]}}